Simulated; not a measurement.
{"material": "amorphous Hf₆₄Si₃₆ oxide", "nominal_atomic_percent": {"Hf": 21.33, "O": 66.67, "Si": 12.0}, "how_its_cells_were_made": "The learned potential PET-MAD-S 1.6 cooled 6 melts of about 100 atoms (starting temperature 4100 to 4500 K) at 89 to 99 K/ps, with its pressure corrected to DFT's, to 45% of their starting temperature, and then to 300 K in a few ps. VASP, in r²SCAN+rVV10 without spin, then relaxed each glass's atoms and volume at 0 K. Springs kept the hot anions from pairing. So fast a quench leaves more disorder than a real glass has, and the composition may really crystallise or unmix.", "cell": "Number 4 of 6. One cell's values scatter about the glass's.", "atoms_in_the_cell": {"Hf": 21, "O": 66, "Si": 12}, "structure": {"method": "A learned potential's quench, last relaxed in r²SCAN+rVV10 by our DFT code.", "cubic_cell_side_angstrom": 10.679, "positions_angstrom": {"Hf": [[4.76, 7.07, 5.39], [10.68, 9.23, 9.31], [2.07, 6.62, 7.64], [4.9, 4.36, 3.67], [2.0, 3.16, 4.97], [0.16, 0.33, 4.29], [7.9, 5.33, 2.05], [4.96, 1.19, 4.27], [3.66, 2.41, 0.8], [6.1, 0.12, 1.43], [8.66, 3.08, 4.67], [5.0, 8.47, 9.12], [7.43, 8.94, 3.65], [2.36, 10.17, 6.99], [0.91, 4.95, 2.61], [7.82, 8.29, 0.42], [9.55, 4.25, 7.83], [0.46, 2.57, 10.29], [1.57, 7.73, 4.48], [5.86, 3.39, 6.58], [10.65, 5.83, 10.41]], "O": [[1.82, 1.37, 4.26], [6.41, 9.74, 7.71], [1.59, 7.17, 2.44], [4.89, 1.13, 0.18], [1.45, 9.65, 5.22], [10.34, 2.34, 8.29], [2.58, 6.53, 5.67], [1.19, 4.13, 0.77], [4.11, 10.32, 8.27], [2.27, 2.65, 9.41], [4.1, 2.91, 5.19], [7.56, 6.08, 0.12], [9.99, 4.71, 5.93], [1.93, 3.86, 6.89], [3.47, 8.44, 4.06], [3.18, 5.34, 8.61], [2.69, 4.41, 3.49], [4.51, 6.89, 10.17], [0.35, 7.66, 6.26], [8.27, 5.62, 8.28], [5.9, 1.29, 6.45], [8.5, 9.81, 9.65], [0.23, 3.6, 3.87], [1.93, 1.3, 1.0], [6.58, 0.19, 3.65], [9.77, 4.04, 9.93], [9.36, 9.44, 4.91], [10.18, 1.61, 1.24], [4.39, 3.02, 7.9], [4.62, 6.29, 3.61], [5.83, 5.04, 8.94], [6.15, 4.62, 2.2], [5.74, 8.72, 2.45], [7.95, 3.35, 6.74], [9.06, 1.3, 3.55], [9.73, 7.7, 10.28], [1.72, 8.61, 8.34], [0.36, 5.74, 8.35], [0.39, 10.26, 2.51], [3.43, 8.58, 1.33], [1.15, 9.23, 0.48], [4.14, 4.24, 0.18], [0.27, 10.54, 7.53], [9.01, 8.75, 7.54], [0.04, 6.35, 4.06], [7.94, 7.34, 2.43], [10.11, 1.73, 5.78], [8.63, 7.1, 5.57], [8.46, 0.63, 7.51], [6.55, 2.92, 4.55], [4.09, 7.72, 7.39], [7.46, 1.53, 1.18], [0.24, 0.37, 10.1], [6.82, 7.59, 8.97], [1.73, 6.82, 10.58], [2.39, 1.44, 7.07], [4.18, 10.63, 2.75], [9.95, 5.67, 1.58], [6.07, 9.35, 10.64], [8.31, 5.09, 4.14], [8.02, 9.74, 1.73], [5.44, 5.18, 5.76], [8.64, 3.42, 2.45], [4.18, 10.37, 5.78], [4.49, 2.46, 2.65], [6.27, 8.3, 5.12]], "Si": [[9.98, 1.14, 7.29], [9.46, 5.87, 4.95], [7.98, 9.9, 8.14], [2.0, 7.91, 1.05], [7.09, 6.01, 9.24], [4.35, 5.32, 9.71], [8.77, 1.87, 2.02], [4.18, 9.0, 2.72], [5.18, 0.0, 7.06], [0.74, 0.19, 1.05], [2.79, 2.84, 7.87], [9.57, 8.32, 6.08]]}}, "density": {"method": "The volume that VASP's r²SCAN+rVV10 gave after the learned potential's quench.", "known_error": "It was 4% from the measured density (root mean square) in 45 oxide glasses and dense films.", "g_per_cm3": 7.01}, "thermal_conductivity": {"method": "Calculated by the harmonic theory of Allen and Feldman, in r²SCAN+rVV10 without spin, by our plane-wave PAW DFT code. That relaxed the cell's atoms again at its volume, to 0.003 eV/Å, and found its force constants by perturbation theory, at 500 eV and Γ. They were interpolated to 4×4×4 wavevectors, with the long-ranged forces of the Born charges. A mode's diffusivity sums its couplings to the others by the heat flux, and we gave that sum's delta function a Gaussian's standard deviation of 1.3 meV, which is four spacings of the lower half of the modes. The modes have Bose–Einstein statistics, and the structure is frozen at every temperature. Anharmonicity, the long free paths of sound waves, any electrons' heat and a film's interfaces are left out.", "known_error": "It usually reads low, and it failed its check on films. For about 55 bulk oxide glasses at room temperature, it gave a median 0.8 of the measured value, and 0.65 to 1.1 for eight in ten. About a quarter of those were measured as diffusivities, which we multiplied by our own heat capacities. For 19 oxide and nitride films the median was 0.8 too, but that range was 0.5 to 1.6, and it predicted the changes between one laboratory's films no better than assuming none. In–Zn and In–Ga–Zn oxides read 0.45 to 0.75, and no oxide of Hf or Zr could be checked. Other temperatures are nearly unchecked, and the cold values can be much lower still, as Si₃N₄'s was at 100 K.", "at_300_k_w_per_m_k": 0.72, "along_x_y_and_z_at_300_k_w_per_m_k": [0.722, 0.772, 0.667], "by_temperature_w_per_m_k": {"100 K": 0.357, "150 K": 0.492, "200 K": 0.592, "250 K": 0.666, "300 K": 0.72, "400 K": 0.792, "500 K": 0.835, "600 K": 0.861}}, "dielectric_response": {"method": "Perturbation theory in r²SCAN+rVV10 by our DFT code, on a shifted 2×2×2 mesh, with the ions' part from the harmonic modes at Γ. One soft mode can dominate that part in a cell.", "known_error": "These weren't themselves checked against measurements. In 356 oxide cells both constants were a median 2% above those of a method in VASP, whose static constant erred by about 25% against measured oxides. That one was 1.6 to 1.8 times too high for five of nine films with much La or Zr, and only 0.4 to 0.6 of the four highest measured constants, those of Nb₂O₅, SrTa₂O₆, LaLuO₃ and a bismuth borate.", "electronic_dielectric_constant": 3.64, "static_dielectric_constant": 13.6, "mean_born_charges_e": {"Hf": 4.81, "O": -2.17, "Si": 3.55}}, "run_times": ["r²SCAN+rVV10 relaxation, perturbation theory with a field and Allen–Feldman sums in our DFT code (99 atoms): 794 s on 16 vCPUs (AMD EPYC)."]}